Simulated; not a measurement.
{"formula": "BiZnF5", "space_group": "P2_1/c", "property": "effective masses", "method": {"name": "r²SCAN without spin–orbit coupling or phonons, as the bare bands' conductivity masses, averaged over each edge's carriers at 300 K", "program": "The DFT code and BoltzTraP2 26.3.1"}, "notes": ["A carrier's mass is the harmonic mean over directions.", "The distance to the next band is the least at one k-point, among the states within 0.1 eV of the edge.", "Spin–orbit coupling on its heavy atoms can change the masses markedly.", "Coordinates of k are in the reciprocal axes of the conventional cell.", "The remaining notes are on the crystal's structure and ground state.", "Without spin–orbit coupling, the gap in r²SCAN of a compound of Pb, Bi or Po can be far wider than the real one, as it is in PbTe and Bi₂Te₃.", "With spin–orbit coupling a gap in r²SCAN is usually too narrow, so it needn't be nearer the real one than the gap without."], "caution": "Some of these results are doubtful; see the notes after them.", "values": {"electron_mass_mₑ": 0.77, "electron_masses_by_direction_mₑ": {"along b": 0.65, "at 4° from [10−1]": 0.82, "at 23° from [101]": 0.88}, "electron_density_of_states_mass_mₑ": 0.76, "effective_density_of_conduction_states_at_300_K_per_cm3": 1.7e+19, "conduction_bottom_at": "Γ", "distance_to_the_next_conduction_band_eV": 0.91, "hole_mass_mₑ": 4.3, "hole_masses_by_direction_mₑ": {"at 10° from a": 2.4, "along b": 4.4, "at 10° from the normal to the ab plane": 19}, "hole_density_of_states_mass_mₑ": 5.0, "effective_density_of_valence_states_at_300_K_per_cm3": 2.8e+20, "valence_top_at": "zone-boundary point k = (0.5, 0, 0)", "distance_to_the_next_valence_band_eV": 0.0}, "structure": {"cell": {"a": 4.919, "b": 9.944, "c": 8.16, "beta": 94.99}, "sites": [["Bi", "4e", 0.0475, 0.2428, 0.4013], ["Zn", "4e", 0.4491, 0.5096, 0.3001], ["F", "4e", 0.1291, 0.6321, 0.33], ["F", "4e", 0.2317, 0.1543, 0.6974], ["F", "4e", 0.228, 0.6039, 0.7029], ["F", "4e", 0.3401, 0.1038, 1.0011], ["F", "4e", 0.4475, 0.1287, 0.3755]], "relaxed_in": "r²SCAN", "starting_structure": "a calculated one from the Alexandria database"}, "ground_state": {"method": "r²SCAN", "program": "dft", "energy_above_hull_meV_per_atom": 63, "magnetic_order": "none"}, "notes_on_the_results": {"notes": ["HSE06 puts the valence top near k = (0.5, 0.25, 0), so the holes' masses may differ from these."], "on_the_method": {"known_error": "We have no test on bands as narrow as its holes', whose masses depend strongly on the functional, and whose real carriers often hop as small polarons."}}, "run_times": {"this_property": ["r²SCAN single point with band energies, 5 runs (28 atoms, 36 k-points): from 18 s (bands at 52 k-points) to 65 s (bands at 320 k-points) on 16 vCPUs (Intel Xeon), summing to 3.9 min.", "BoltzTraP2, band interpolation and Boltzmann transport (28 atoms, 5 bands, 562 irreducible k-points): 5 s on 4 vCPUs (AMD EPYC).", "Together these used 63 vCPU-minutes."]}}